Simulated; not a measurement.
{"formula": "PdSn3", "space_group": "Cmce", "property": "plasma frequency and Fermi velocity", "method": {"name": "r²SCAN", "program": "The DFT code and BoltzTraP2 26.3.1", "known_error": "In our tests on 28 metals, its plasma frequencies missed the measured ones by 13% in the median and were mostly too high, most of all in the magnets Fe and FeSn, at 1.7 and 2.6 times the measured."}, "notes": ["BoltzTraP2 interpolated the bands from 1782 irreducible k-points. The sums over the Fermi surface are at 300 K, without spin–orbit coupling. The plasma frequency is Drude's, unscreened. All electrons are taken to have one mean free path λ, which isn't calculated. Correlations that make electrons heavier are left out.", "The remaining notes are on the crystal's structure and ground state.", "r²SCAN puts grey tin, the reference for Sn, about 0.1 eV per atom too far below white tin, the metal (against the real difference in Mehl et al., arXiv:2010.07168). So a metal's formation energy can be about 0.1 eV too high for each Sn atom, as our fit to measured intermetallics also finds, with a wide scatter. That changes its energy above the hull only where elemental Sn is a competing phase."], "structure": {"cell": {"a": 17.364, "b": 6.498, "c": 6.511}, "sites": [["Pd", "8d", 0.0851, 0, 0], ["Sn", "8f", 0, 0.1609, 0.3389], ["Sn", "16g", 0.1681, 0.1699, 0.6715]], "relaxed_in": "r²SCAN", "starting_structure": "a measured one from the Crystallography Open Database"}, "values": {"plasma_frequency_eV": 4.38, "rms_fermi_velocity_1e5_m_per_s": 6.84, "resistivity_times_mean_free_path_1e-16_ohm_m2": 18.9, "lowest_plasma_frequency_eV": 4.22, "highest_plasma_frequency_eV": 4.48, "resistivity_times_mean_free_path_along_best_axis_1e-16_ohm_m2": 18.1, "resistivity_times_mean_free_path_along_worst_axis_1e-16_ohm_m2": 20.5}, "ground_state": {"method": "r²SCAN", "program": "dft", "energy_above_hull_meV_per_atom": 50, "magnetic_order": "none"}, "notes_on_the_results": {"notes": ["The plasma frequency is 4.48 eV along a, 4.46 along b and 4.22 along c, with a root mean square of 4.38.", "The resistivity times λ is 18.1 × 10⁻¹⁶ Ω m² along a, 18.4 along b and 20.5 along c, with a harmonic mean of 18.9."]}, "run_times": {"this_property": ["r²SCAN single point with band energies, 10 runs (16 atoms, 144 k-points): from 18 s (bands at 112 k-points) to 17 min (bands at 891 k-points) on 16 vCPUs, summing to 33 min.", "BoltzTraP2, band interpolation and Boltzmann transport, 5 runs (16 atoms): from 6 s (7 bands, 42 irreducible k-points) to 21 s (8 bands, 1,782 irreducible k-points) on 4 vCPUs (AMD EPYC), summing to 53 s.", "Together these used 8.8 vCPU-hours."]}}